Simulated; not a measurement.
{"formula": "Ca7Ga3N2", "space_group": "Cmmm", "property": "electric field gradients and quadrupole couplings", "method": {"name": "r²SCAN", "program": "dft", "known_error": "In our tests on 74 crystals, 83 quadrupole couplings of various elements lay typically 10% from the measured ones, and within 25% four times in five, though small ones can be far off."}, "notes": ["The gradients are for atoms at rest. Vzz is the tensor's principal value of largest size. A coupling is the size of eQVzz/h, for the isotope's tabulated quadrupole moment Q (Stone, IAEA, INDC(NDS)-0833, 2021). A site's number counts its element's sites in the structure's order."], "caution": "Some of these results are doubtful; see the notes after them.", "structure": {"cell": {"a": 4.761, "b": 24.088, "c": 4.824}, "sites": [["Ca", "2a", 0, 0, 0], ["Ca", "4i", 0, 0.1993, 0], ["Ca", "4i", 0, 0.3988, 0], ["Ca", "4j", 0, 0.1002, 0.5], ["Ga", "2c", 0.5, 0, 0.5], ["Ga", "4j", 0, 0.2843, 0.5], ["N", "4i", 0, 0.1036, 0]], "relaxed_in": "r²SCAN", "starting_structure": "a calculated one, made by putting other elements into a structure from the Materials Project or the Crystallography Open Database and relaxing it with the learned potential PET-OMat"}, "values": {"sites": {"Ca1": {"Vzz_1e21_V_per_m2": -7.1, "asymmetry": 0.03, "isotope": "43Ca", "quadrupole_coupling_size_MHz": 7.0, "highest_NQR_line_MHz": 1.5}, "Ca2": {"Vzz_1e21_V_per_m2": -4.88, "asymmetry": 0.26, "isotope": "43Ca", "quadrupole_coupling_size_MHz": 4.82, "highest_NQR_line_MHz": 1.03}, "Ca3": {"Vzz_1e21_V_per_m2": -10.1, "asymmetry": 0.03, "isotope": "43Ca", "quadrupole_coupling_size_MHz": 9.95, "highest_NQR_line_MHz": 2.13}, "Ca4": {"Vzz_1e21_V_per_m2": -9.58, "asymmetry": 0.1, "isotope": "43Ca", "quadrupole_coupling_size_MHz": 9.45, "highest_NQR_line_MHz": 2.02}, "Ga1": {"Vzz_1e21_V_per_m2": -7.19, "asymmetry": 0.19, "Vzz_axis": "along b", "isotope": "69Ga", "quadrupole_coupling_size_MHz": 29.7, "highest_NQR_line_MHz": 15.0}, "Ga2": {"Vzz_1e21_V_per_m2": -3.4, "asymmetry": 0.53, "Vzz_axis": "along c", "isotope": "69Ga", "quadrupole_coupling_size_MHz": 14.1, "highest_NQR_line_MHz": 7.36}, "N": {"Vzz_1e21_V_per_m2": -0.52, "asymmetry": 0.58, "isotope": "14N", "quadrupole_coupling_size_MHz": 0.255, "highest_NQR_line_MHz": 0.228}}}, "ground_state": {"method": "r²SCAN", "program": "dft", "energy_above_hull_meV_per_atom": 19, "magnetic_order": "none"}, "notes_on_the_results": {"notes": ["At Ga1, a coarser mesh of k-points changes the gradient by 8%.", "By Löwdin's projections, Ga1's p orbital along the axis of Vzz holds 1.05 electrons, and the two across it 0.85 each on average; Ga2's p orbital along the axis of Vzz holds 0.95 electrons, and the two across it 0.78 each on average. These counts move charge from anions to cations, so they compare only between sites with like neighbours, and to about 0.03 electron. In our tests such counts followed large changes of a gradient, but not always those of about 10%.", "At Ca1, Ca2, Ca3, Ca4 and N, a coarser mesh of k-points may change the gradient by up to a quarter, or by 0.04 × 10²¹ V/m² where it is small."]}, "run_times": {"this_property": ["r²SCAN single point with electric field gradients, 2 runs (12 atoms): 10 s (384 k-points) and 18 s (720 k-points) on 16 vCPUs (AMD EPYC).", "r²SCAN single point (12 atoms, 384 k-points): 13 s on 16 vCPUs (AMD EPYC).", "Together these used 11 vCPU-minutes."]}}